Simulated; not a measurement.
{"formula": "CaAg2Ge", "space_group": "Cm", "property": "electric field gradients and quadrupole couplings", "method": {"name": "r²SCAN", "program": "dft", "known_error": "In our tests on 74 crystals, 83 quadrupole couplings of various elements lay typically 10% from the measured ones, and within 25% four times in five, though small ones can be far off."}, "notes": ["The gradients are for atoms at rest. Vzz is the tensor's principal value of largest size. A coupling is the size of eQVzz/h, for the isotope's tabulated quadrupole moment Q (Stone, IAEA, INDC(NDS)-0833, 2021). A site's number counts its element's sites in the structure's order."], "caution": "Some of these results are doubtful; see the notes after them.", "values": {"sites": {"Ca1": {"Vzz_1e21_V_per_m2": 1.31, "asymmetry": 0.14, "Vzz_axis": "at 64° to its shortest bond (to Ag)", "isotope": "43Ca", "quadrupole_coupling_size_MHz": 1.29, "highest_NQR_line_MHz": 0.276}, "Ca2": {"Vzz_1e21_V_per_m2": 1.4, "asymmetry": 0.38, "Vzz_axis": "at 72° to its shortest bond (to Ge)", "isotope": "43Ca", "quadrupole_coupling_size_MHz": 1.38, "highest_NQR_line_MHz": 0.292}, "Ag1": {"Vzz_1e21_V_per_m2": 12.1, "asymmetry": 0.17}, "Ag2": {"Vzz_1e21_V_per_m2": 5.54, "asymmetry": 0.95}, "Ag3": {"Vzz_1e21_V_per_m2": 11.6, "asymmetry": 0.21}, "Ag4": {"Vzz_1e21_V_per_m2": -4.69, "asymmetry": 0.48}, "Ge1": {"Vzz_1e21_V_per_m2": 6.37, "asymmetry": 0.19, "isotope": "73Ge", "quadrupole_coupling_size_MHz": 30.2, "highest_NQR_line_MHz": 5.02}, "Ge2": {"Vzz_1e21_V_per_m2": 7.99, "asymmetry": 0.48, "isotope": "73Ge", "quadrupole_coupling_size_MHz": 37.9, "highest_NQR_line_MHz": 6.19}}}, "structure": {"cell": {"a": 10.362, "b": 4.486, "c": 7.177, "beta": 92.03}, "sites": [["Ca", "2a", 0, 0, 0], ["Ca", "2a", 0.1591, 0, 0.5217], ["Ag", "2a", 0.2863, 0, 0.983], ["Ag", "2a", 0.443, 0, 0.2997], ["Ag", "2a", 0.4675, 0, 0.6838], ["Ag", "2a", 0.7233, 0, 0.2219], ["Ge", "2a", 0.6996, 0, 0.8333], ["Ge", "2a", 0.8611, 0, 0.556]], "relaxed_in": "r²SCAN", "starting_structure": "a calculated one from the Alexandria database"}, "ground_state": {"method": "r²SCAN", "program": "dft", "energy_above_hull_meV_per_atom": 94, "magnetic_order": "none"}, "notes_on_the_results": {"notes": ["At Ag1, Ag2, Ag3, Ag4, Ge1 and Ge2, a coarser mesh of k-points may change the gradient by up to a quarter, or by 0.04 × 10²¹ V/m² where it is small.", "Where the asymmetry is near 1, Vzz's sign and axis say little."]}, "run_times": {"this_property": ["r²SCAN single point with electric field gradients, 2 runs (8 atoms): 39 s (1,296 k-points) and 1.7 min (2,560 k-points) on 16 vCPUs (Intel Xeon)."]}}